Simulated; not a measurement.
{"formula": "RbNiRhBr6", "space_group": "P312", "property": "Bader charges", "method": {"name": "r²SCAN+U+rVV10 (U = 2.4 eV on Ni), with Bader's analysis of the density", "program": "our DFT code", "known_error": "In our tests on over 100 crystals, our DFT code's and VASP's mean charges of an element differed by 0.01 e in the median, and by about 0.3 e at most, in perchlorates, where our DFT code's match a calculation with all the electrons."}, "notes": ["A Bader charge is not an oxidation state: in a salt it's usually smaller, and in an alloy it also counts how the atoms share the space.", "Our own script averages the atoms' charges, and gives any maximum of the density on a bond between two like atoms of a non-metal or metalloid to those atoms.", "The remaining notes are on the crystal's structure and ground state.", "In our tests on five chlorides and bromides, the gap in r²SCAN with a U was up to 1.5 eV too narrow.", "r²SCAN+U+rVV10 can choose the wrong magnetic order, or give one to a crystal that really has none."], "caution": "The crystal's structure or ground state is in some doubt; see the notes after the results.", "values": {"mean_charges_e": {"Rb": 0.87, "Ni": 1.02, "Rh": 0.74, "Br": -0.44}, "mean_basin_volumes_Å3": {"Rb": 29.1, "Ni": 11.1, "Rh": 14.5, "Br": 33.8}}, "structure": {"cell": {"a": 6.478, "c": 7.705}, "sites": [["Rb", "1a", 0, 0, 0], ["Ni", "1d", "1/3", "2/3", 0.5], ["Rh", "1f", "2/3", "1/3", 0.5], ["Br", "6l", 0.3642, 0.0068, 0.3152]], "relaxed_in": "r²SCAN+U+rVV10 (U = 2.4 eV on Ni)", "starting_structure": "a calculated one from the Alexandria database"}, "ground_state": {"method": "r²SCAN+U+rVV10", "program": "our DFT code", "energy_above_hull_meV_per_atom": 52, "magnetic_order": "ferromagnetic", "kind_of_order_is_decided_in_this_method": false}, "notes_on_the_results": {"notes": ["The basins leave out 8% of the cell, where the density is under 0.001 electrons per bohr³.", "The remaining notes are on the crystal's structure and ground state.", "The magnetic order is undecided, since the lowest states are too close to rank with confidence."]}, "run_times": {"this_property": ["Our DFT code, r²SCAN+U+rVV10 single point with Bader charges (9 atoms, 192 k-points, spin-polarised): 46 s on 16 vCPUs (Intel Xeon)."]}}